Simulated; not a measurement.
{"material": "amorphous Bi₆₃Te₃₇ oxide", "family": "optical oxide films and glasses", "design": {"base": "Te", "second": "Bi", "second_percent": 63, "third": null, "third_percent": 0, "fourth": null, "fourth_percent": 0}, "nominal_atomic_percent": {"Bi": 23.46, "O": 62.76, "Te": 13.78}, "method": "One cell of this glass, which learned potentials quenched from the melt and DFT then relaxed. One cell's values scatter about the glass's. Springs kept the hot anions from pairing. So fast a quench leaves more disorder than a real glass has, and the composition may really crystallise or unmix. VASP then calculated the cells in r²SCAN+rVV10 at one k-point, without spin. A cell counts as relaxed if no force is over 0.15 eV/Å. A learned potential proposes how the ions follow a strain or a field, and directions in which it slides are pinned. That can leave one cell's modulus a fifth too high. The moduli are Voigt's averages, an upper bound. Neighbours are counted within 1.32 times the cation's usual distance to its three nearest anions, and their means are over the cations. The mean bond length averages each kind of bond's median. The formation energy is from the elements' crystals and molecules, whose runs had their own cutoff and k-meshes, with no correction. The electrons' responses are plain r²SCAN's. ε∞ and the Born charges are from our DFT code, by perturbation theory on a 3×3×3 mesh, and the ions' part of κ from its r²SCAN+rVV10 forces at one k-point. For the charges and the ions' part, our DFT code first relaxed each cell's atoms and volume again, in r²SCAN+rVV10. ε∞, the other values and any relaxed structure shown are of the cells as VASP had relaxed them. The spectrum is VASP's, of independent electrons on a 2×2×2 mesh, with the empty bands raised by HSE06's shift. Tauc's line is fitted where α is 30,000 to 200,000 per cm, and no gap is given where it ends well below the cells' lowest transitions. The index is at 633 nm, from our DFT code's ε∞, with that spectrum's dispersion.", "check_against_measurements": {"summary": "Against measurements on dense films and bulk glasses of oxides and oxynitrides, this method's mean error, and its root-mean-square error in a change, were: density 1% low and 5% (45 cases); Young's modulus 18% low and 21% (29 cases); index 1% high and 3% (34 cases); dielectric constant κ 3% low and 37% (76 cases); Tauc gap 13% low and 23% (31 cases, and 1 with no value). Over amorphous materials of all sorts, they were 1% high and 2% for 50 bond lengths, and 1% high and 13% for 53 coordination numbers. No formation energy or thermal conductivity was compared. Those cases had ε∞, the Born charges and the forces from VASP, so the index and κ with our DFT code's haven't been compared with measurements.", "properties": {"density": {"bar": "met", "least_change_taken_as_resolved": "12%"}, "Young's modulus": {"bar": "missed, with an error in a change of 21% (23% among films), against a bar of 11% and 64% for predicting no change", "least_change_taken_as_resolved": "26%"}, "refractive index": {"bar": "missed, with an error in a change of 4.1% among films, against a bar of 3.5% and 19% for predicting no change", "least_change_taken_as_resolved": "7%"}, "dielectric constant κ": {"bar": "missed, with an error in a change of 37% (45% among films), against a bar of 15% and 90% for predicting no change", "least_change_taken_as_resolved": "57%"}, "Tauc gap": {"bar": "missed, with an error in a change of 23%, against a bar of 9% and 39% for predicting no change", "least_change_taken_as_resolved": "26%"}, "mean bond length": {"bar": "missed, with an error in a change of 2.7% among films, against a bar of 2% and 22% for predicting no change", "least_change_taken_as_resolved": "4%"}, "mean coordination number": {"bar": "missed, with an error in a change of 13% (15% among films), against a bar of 10% and 69% for predicting no change", "least_change_taken_as_resolved": "17%"}}}, "atoms_in_the_cell": {"Bi": 24, "O": 64, "Te": 14}, "density_g_per_cm3": 7.223, "youngs_modulus_gpa": null, "mean_coordination": 4.921, "mean_bond_length_angstrom": 2.206, "formation_energy_ev_per_atom": -1.24, "static_dielectric_constant": 25.459, "refractive_index": 2.269, "tauc_gap_ev": 3.383, "bulk_modulus_gpa": null, "shear_modulus_gpa": null, "electronic_dielectric_constant": 4.81, "hse06_gap_between_levels_at_gamma_ev": 3.374, "failures": [], "structure_from_the_learned_potential": {"cubic_cell_side_angstrom": 12.333, "positions_angstrom": {"Bi": [[2.895, 4.362, 2.106], [9.321, 5.44, 4.2], [4.128, 0.944, 3.342], [3.703, 1.917, 8.579], [9.83, 1.781, 4.949], [8.889, 8.931, 3.077], [6.004, 3.144, 11.79], [6.122, 5.196, 9.072], [5.834, 10.047, 0.954], [6.517, 2.685, 6.293], [3.289, 5.646, 7.19], [0.644, 6.81, 10.35], [0.511, 1.027, 10.388], [7.234, 0.267, 8.882], [10.773, 10.167, 10.984], [11.798, 3.574, 1.307], [2.452, 11.561, 0.341], [10.669, 11.635, 7.526], [2.752, 3.987, 11.028], [6.809, 6.599, 1.023], [4.226, 8.189, 10.192], [9.365, 8.596, 7.113], [3.031, 8.057, 1.122], [9.316, 3.286, 8.483]], "O": [[1.041, 6.394, 8.288], [8.995, 0.605, 7.78], [2.549, 11.931, 3.962], [8.011, 6.822, 3.392], [4.148, 3.518, 0.435], [9.845, 10.252, 5.972], [6.276, 10.172, 11.029], [11.382, 7.993, 7.58], [2.581, 2.45, 2.917], [10.166, 6.75, 5.668], [2.632, 7.29, 11.466], [12.026, 8.82, 3.266], [11.417, 1.915, 8.733], [6.115, 0.742, 7.212], [9.21, 2.637, 3.048], [8.729, 3.125, 6.148], [0.853, 6.844, 1.45], [8.119, 11.086, 3.315], [5.488, 11.497, 4.35], [6.25, 5.153, 11.451], [11.9, 11.49, 9.644], [1.44, 9.911, 1.488], [4.431, 7.417, 4.953], [1.365, 3.605, 0.455], [8.647, 2.351, 10.636], [11.284, 3.411, 4.966], [3.648, 9.883, 0.027], [0.639, 3.661, 9.861], [0.372, 0.92, 5.276], [4.091, 12.243, 1.537], [12.01, 11.263, 0.152], [2.852, 9.012, 8.701], [0.664, 4.512, 3.042], [4.825, 3.517, 9.819], [1.491, 1.374, 8.31], [2.652, 3.728, 8.011], [3.717, 4.789, 4.405], [2.21, 11.417, 10.138], [10.745, 7.193, 10.45], [5.026, 6.096, 2.437], [6.689, 9.226, 4.873], [11.096, 1.885, 12.065], [0.511, 9.011, 10.254], [6.434, 7.929, 9.206], [4.051, 6.286, 9.098], [7.165, 3.172, 8.346], [7.524, 1.094, 4.638], [3.18, 1.344, 5.979], [9.407, 12.002, 10.977], [9.961, 10.035, 8.691], [8.242, 7.262, 11.569], [7.139, 10.491, 8.42], [5.275, 7.977, 0.341], [2.815, 1.926, 10.58], [5.207, 4.782, 7.015], [4.631, 9.242, 2.798], [10.735, 6.27, 2.72], [12.163, 2.032, 2.777], [11.018, 4.998, 7.836], [7.519, 8.751, 1.531], [10.369, 9.571, 1.329], [6.622, 3.657, 3.806], [7.504, 3.662, 1.159], [8.76, 5.288, 9.532]], "Te": [[0.514, 3.102, 8.058], [5.312, 5.777, 4.282], [9.49, 5.957, 11.128], [1.952, 12.314, 5.727], [9.315, 1.252, 11.994], [0.711, 2.902, 4.263], [7.499, 9.297, 9.895], [7.305, 11.47, 4.979], [0.134, 6.943, 3.163], [4.812, 9.377, 4.655], [1.381, 10.183, 8.972], [11.894, 6.322, 6.842], [7.353, 2.435, 2.608], [11.937, 10.46, 1.974]]}}, "structure_relaxed_by_dft": {"cubic_cell_side_angstrom": 12.163, "positions_angstrom": {"Bi": [[2.857, 4.443, 1.828], [9.203, 5.259, 4.136], [4.16, 1.027, 3.328], [3.626, 1.654, 8.332], [9.91, 1.762, 5.079], [8.842, 8.821, 3.167], [6.068, 2.97, 11.586], [6.224, 5.15, 8.897], [5.747, 10.024, 0.995], [6.461, 2.729, 6.205], [3.25, 5.497, 7.12], [0.642, 6.666, 10.405], [0.647, 1.017, 10.243], [6.971, 0.443, 8.96], [10.615, 9.92, 10.928], [11.597, 3.62, 1.131], [2.416, 11.472, 0.437], [10.302, 11.299, 7.503], [2.892, 4.015, 10.542], [6.809, 6.591, 1.167], [4.219, 8.055, 10.14], [9.032, 8.172, 7.088], [3.057, 7.961, 1.251], [9.322, 3.183, 8.361]], "O": [[1.031, 6.26, 8.288], [8.76, 0.652, 7.875], [2.539, 11.847, 3.823], [7.847, 6.695, 3.386], [4.184, 3.83, 0.154], [9.453, 9.856, 5.921], [5.957, 10.184, 10.895], [11.089, 7.747, 7.682], [2.649, 2.472, 2.601], [10.048, 6.579, 5.633], [2.669, 7.099, 11.433], [11.833, 8.785, 3.327], [10.962, 1.88, 7.262], [5.784, 0.879, 7.272], [9.168, 2.57, 3.064], [8.715, 3.21, 6.168], [0.746, 6.909, 1.372], [8.026, 10.934, 3.405], [5.401, 11.368, 4.381], [6.703, 4.863, 11.069], [11.639, 11.226, 9.446], [1.446, 9.902, 1.666], [4.272, 7.351, 4.954], [1.32, 3.772, 0.242], [8.416, 2.213, 10.713], [11.247, 3.424, 4.725], [3.586, 9.769, 0.093], [0.128, 3.078, 9.357], [0.345, 0.874, 5.057], [4.183, 12.14, 1.51], [11.861, 11.143, 0.212], [2.853, 8.883, 8.637], [0.699, 4.51, 2.879], [4.841, 3.36, 9.618], [1.272, 1.114, 8.036], [2.692, 3.582, 7.983], [3.614, 4.732, 4.345], [2.146, 11.261, 9.987], [10.62, 7.072, 10.581], [4.922, 6.119, 2.443], [6.524, 9.102, 4.971], [10.956, 1.909, 11.843], [0.559, 8.859, 10.219], [6.456, 7.947, 9.086], [4.03, 6.093, 9.065], [7.142, 3.123, 8.298], [7.456, 1.086, 4.712], [3.09, 1.288, 5.923], [9.256, 11.774, 10.896], [9.574, 9.69, 8.689], [8.098, 7.228, 11.428], [6.954, 10.522, 8.411], [5.218, 7.915, 0.405], [2.709, 1.865, 10.413], [5.214, 4.739, 6.778], [4.536, 9.192, 2.84], [10.546, 6.26, 2.674], [12.084, 2.016, 2.518], [11.075, 4.689, 7.523], [7.441, 8.657, 1.598], [10.213, 9.509, 1.405], [6.649, 3.642, 3.817], [7.424, 3.536, 1.192], [8.762, 5.531, 9.096]], "Te": [[0.42, 2.865, 7.502], [5.19, 5.733, 4.282], [9.208, 5.843, 10.899], [1.867, 12.084, 5.579], [9.243, 1.134, 11.988], [0.815, 2.876, 3.968], [7.358, 9.379, 9.886], [7.205, 11.304, 5.057], [0.108, 6.919, 3.109], [4.669, 9.305, 4.7], [1.332, 9.989, 8.855], [11.821, 6.259, 6.798], [7.338, 2.34, 2.668], [11.76, 10.435, 2.054]]}}, "notes_on_the_results": {"why_null": "Values of youngs_modulus_gpa, bulk_modulus_gpa and shear_modulus_gpa that aren't known to be sound are left out."}, "run_times": ["r²SCAN response to a field in our DFT code, 8 runs (102 atoms): 41 to 49 s each on one H100.", "r²SCAN+rVV10 relaxation in our DFT code, 4 runs (102 atoms): 76 to 684 s each on 8 vCPUs (AMD EPYC, Intel Xeon).", "r²SCAN+rVV10 force constants in our DFT code, along moves proposed by the learned potential PET-MAD-S 1.6, 4 runs (102 atoms): 155 to 331 s each on 8 vCPUs (AMD EPYC, Intel Xeon)."]}